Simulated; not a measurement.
{"formula": "CuWO4", "space_group": "P-1", "property": "relaxed structure and ground state", "method": {"name": "rVV10", "program": "VASP 6.6.1", "in_general": "The crystal is relaxed with density functional theory in VASP, a plane-wave PAW code, using rVV10, a nonlocal van der Waals functional, with spin. DFT starts from a learned potential's guess (PET-MAD or PET-OMat) where that lies near the starting structure, and from the starting structure too where the guess goes far. A few collinear magnetic orders are tried wherever a moment survives, and the relaxation keeps the starting symmetry unless such an order lowers it. All this is at 0 K, for perfectly ordered crystals, without zero-point energy, spin–orbit coupling or a Hubbard U. VASP gives the energies, forces and stresses, and our own optimiser moves the atoms and the cell, with the stress corrected for the finite cutoff."}, "structure": {"cell": {"a": 4.745, "b": 4.953, "c": 5.974, "alpha": 87.71, "beta": 82.37, "gamma": 87.07}, "sites": [["Cu", "2i", 0.0042, 0.2495, 0.3414], ["W", "2i", 0.4807, 0.2541, 0.8278], ["O", "2i", 0.233, 0.905, 0.3805], ["O", "2i", 0.251, 0.4292, 0.6475], ["O", "2i", 0.2813, 0.9481, 0.9108], ["O", "2i", 0.2844, 0.43, 0.1187]], "relaxed_in": "rVV10", "starting_structure": "a measured one from the Crystallography Open Database", "before_relaxation": {"space_group": "P-1", "cell": {"a": 4.71, "b": 4.885, "c": 5.845, "alpha": 88.35, "beta": 82.8, "gamma": 87.49}, "sites": [["Cu", "2i", 0.0065, 0.2445, 0.3392], ["W", "2i", 0.4775, 0.2553, 0.8271], ["O", "2i", 0.2365, 0.9015, 0.3802], ["O", "2i", 0.2527, 0.4255, 0.6433], ["O", "2i", 0.2825, 0.9465, 0.909], ["O", "2i", 0.2845, 0.4271, 0.1222]]}}, "values": {"volume_Å3_per_atom": 11.57, "density_g_per_cm3": 7.45, "formation_energy_eV_per_atom": -1.779, "band_gap_eV": 0.6, "least_direct_gap_eV": 0.68, "magnetic_order": "antiferromagnetic", "net_spin_moment_μB_per_formula_unit": 0.0, "largest_atomic_spin_moment_μB": 0.57}, "measured": ["Measured at an unlisted temperature: a = 4.710 Å, b = 4.885 Å, c = 5.845 Å, α = 88.35°, β = 82.80° and γ = 87.49° (Schofield et al., Acta Crystallographica B, 1997; COD 2101692). The relaxed volume is 4.2% larger. In the measured cell, the relaxed fractional coordinates put every atom within 0.04 Å of its measured place."], "notes_on_the_results": {"notes": ["Relaxed CuWO₄: space group P-1, 12 atoms in the primitive cell, 11.57 Å³ per atom, 7.45 g/cm³", "Neighbours: Cu has 6 O (4 at 1.95 to 2.02 and 2 at 2.42 to 2.51 Å) [CuO₆ octahedron, uneven bonds, angles 79 to 100°]. W has 6 O at 1.80 to 2.22 Å [WO₆ octahedron, uneven bonds, angles 73 to 103°]. O1 has 1 W at 1.88 Å and 2 Cu at 2.00 and 2.02 Å. O2 has 1 W at 1.80 Å and 2 Cu at 1.95 and 2.51 Å. O3 has 2 W at 1.84 and 2.22 Å and 1 Cu at 2.42 Å. O4 has 1 Cu at 1.97 Å and 2 W at 2.03 and 2.06 Å. The shortest Cu–Cu distance is 3.05 Å, W–W 3.20 Å and Cu–W 3.48 Å.", "Formation energy: −1.779 eV per atom, from fcc Cu (space group Fm-3m), bcc W (space group Im-3m) and O₂ molecules.", "Magnetism: antiferromagnetic, with no net moment. Spins are opposed in all of the Cu–Cu pairs at 3.05 Å and in none at 3.18 Å. The spins form alternating (1 −1 2) layers, 2.3 Å apart. The moments within atomic spheres, whose radii are about 0.4 of each atom's shortest bond and so grow with it, are Cu ±0.57, O2 ±0.04, O4 ±0.05 μB.", "This is the lowest state found from 17 collinear starts. On the structure relaxed from parallel spins, rougher runs with fewer k-points give the states these energies in meV per Cu, by the share of Cu–Cu pairs that are opposed: this order (all at 3.02 Å, none at 3.18 Å, none at 4.72 Å and all at 4.74 Å), −31; all at 3.02 Å, all at 3.18 Å, all at 4.72 Å and none at 4.74 Å, −28; none at 3.02 Å, none at 3.18 Å, none at 4.72 Å and all at 4.74 Å, −27; none at 3.02 Å, all at 3.18 Å, all at 4.72 Å and none at 4.74 Å, −25; parallel, 0. With each relaxed and with the full k-points, this state lies 34 meV per Cu below parallel spins. The list leaves out further states, from −25 up.", "Band gap (rVV10): 0.60 eV, indirect. The least direct gap is 0.68 eV. That is in the zone of the magnetic cell, which is twice as large as the crystal's primitive cell and folds its bands."]}, "run_times": {"this_calculation": ["VASP, rVV10 single point, 11 runs (12 atoms): from 64 s (40 k-points, spin-polarised, light settings) to 15 min (160 k-points, spin-polarised) on 16 vCPUs, summing to 51 min.", "VASP, rVV10 single point, 15 runs (24 atoms, spin-polarised): from 3.1 min to 6.6 min (both of those: 36 k-points, light settings) on 32 vCPUs, summing to 64 min.", "The learned potential PET-OMat, finite-difference Hessian to precondition DFT's relaxation, 2 runs: 12 s (12 atoms) and 15 s (24 atoms) on 4 vCPUs (AMD EPYC).", "VASP, rVV10 relaxation (12 atoms, 72 k-points, spin-polarised, 5 steps): 11 min on 16 vCPUs (Intel Xeon).", "VASP, rVV10 relaxation (24 atoms, 36 k-points, spin-polarised, 3 steps): 7.8 min on 32 vCPUs (Intel Xeon).", "VASP, rVV10 single point with band energies (24 atoms, 80 k-points, bands at 304 k-points, spin-polarised): 25 min on 32 vCPUs (AMD EPYC).", "Together these used 68 vCPU-hours."]}}